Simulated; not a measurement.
{"formula": "Zr2Co2Zn", "space_group": "Immm", "property": "relaxed structure and formation energy", "method": {"name": "r²SCAN", "program": "dft", "known_error": "On magnetic metals in our tests, it missed measured formation enthalpies by 0.08 eV per atom and volumes by 2% on average. Its competing phases and elements may have used one too. Put on one zero, their energies agreed within 0.13 meV per atom in nine of ten, but about one magnetic run in fifty ended in another state."}, "notes": ["A learned potential took the relaxation's first steps, and DFT finished it. No distortion of lower symmetry was looked for, except any that an order of spins or orbitals brings, so the crystal may be unstable against one.", "The hull is built from a list of measured and predicted phases of these elements, in the same method. Most of those were relaxed by a learned potential and then loosely by DFT, which in a few left the potential's cell as it was.", "In our tests the cohesive energies of 22 transition metals missed by 0.4 eV per atom on average, and a compound carries its elements' errors in proportion.", "The states at the Fermi level are averaged over about 0.1 eV.", "The formation energy is relative to ω-Zr (lower in r²SCAN than its usual form), ferromagnetic fcc Co (lower in r²SCAN than its usual form) and hcp Zn.", "Our list of phases has no other structure of this formula, so none was compared.", "r²SCAN puts the magnetic metals Cr, Fe and Co too low in energy beside many of their compounds, so one that has been made can seem unstable, most of all where that element is among its competing phases. In our tests, the formation energies of CoSb, Co₂P, Zr₂Co, HfCo₂, FeGe, FeSi and Cr₃Si lay about 0.1 to 0.2 eV per atom above measured ones, but those of Pt's alloys with Cr or Fe (CrPt₃, FePt, FePt₃ and Fe₃Pt) lay about as far below.", "r²SCAN can give a metal moments that are too large, or that the real one lacks, and can choose the wrong order."], "structure": {"cell": {"a": 4.124, "b": 5.141, "c": 7.472}, "sites": [["Zr", "4i", 0, 0, 0.2911], ["Co", "4g", 0, 0.282, 0], ["Zn", "2b", 0, 0.5, 0.5]], "relaxed_in": "r²SCAN", "before_relaxation": {"source": "a calculated one from the Open Quantum Materials Database", "space_group": "Immm", "cell": {"a": 4.063, "b": 5.23, "c": 7.465}, "sites": [["Zr", "4i", 0, 0, 0.2941], ["Co", "4g", 0, 0.2754, 0], ["Zn", "2b", 0, 0.5, 0.5]]}}, "values": {"formation_energy_eV_per_atom": -0.274, "energy_above_hull_meV_per_atom": 40, "cohesive_energy_eV_per_atom": 4.74, "band_gap_eV": 0.0, "states_at_fermi_level_per_eV_per_atom": 0.59, "unenhanced_sommerfeld_coefficient_mJ_per_K2_per_mol_of_atoms": 1.38, "density_g_per_cm3": 7.67, "volume_Å3_per_atom": 15.84, "magnetic_order": "antiferromagnetic", "kind_of_order_is_decided_in_this_method": true, "net_moment_μB_per_formula_unit": 0.0, "dimensions_of_bonding": 3, "is_polar": false, "nearest_neighbours_Å": {"Co–Co": 2.24, "Co–Zn": 2.52, "Zr–Co": 2.61}, "neighbours": {"Zr": "6 Co (2 at 2.61 and 4 at 2.82 Å), 4 Zn (2 at 3.00 and 2 at 3.01 Å) and 5 Zr (1 at 3.12 and 4 at 3.35 Å)", "Co": "1 Co at 2.24 Å, 2 Zn at 2.52 Å and 6 Zr (2 at 2.61 and 4 at 2.82 Å)", "Zn": "4 Co at 2.52 Å and 8 Zr (4 at 3.00 and 4 at 3.01 Å)"}, "lowest_mixture_of_other_formulas": [{"formula": "ZrCo", "space_group": "Pm-3m", "share_of_atoms": 0.529, "formation_energy_eV_per_atom": -0.318, "structure_is_from": "the Materials Project"}, {"formula": "ZrZn2", "space_group": "Fd-3m", "share_of_atoms": 0.3, "formation_energy_eV_per_atom": -0.374, "structure_is_from": "the Materials Project"}, {"formula": "Zr6Co23", "space_group": "Fm-3m", "share_of_atoms": 0.171, "formation_energy_eV_per_atom": -0.195, "structure_is_from": "the Materials Project"}], "energy_above_that_mixture_meV_per_atom": 40}, "notes_on_the_results": {"notes": ["The relaxed crystal is itself among the listed phases, one from OQMD."]}, "run_times": {"relaxation_and_ground_state": ["The learned potential PET-OMat, first guess at the structure, which DFT may not use (5 atoms): 12 s on 4 vCPUs (AMD EPYC).", "r²SCAN single point, 5 runs: from 7 s (5 atoms, 576 k-points, light settings) to 30 s (5 atoms, 1,152 k-points, spin-polarised) on 4 vCPUs (AMD EPYC), summing to 82 s.", "r²SCAN single point, 7 runs (spin-polarised): from 10 s (10 atoms, 288 k-points, light settings) to 17 s (10 atoms, 576 k-points) on 16 vCPUs (AMD EPYC), summing to 95 s.", "r²SCAN relaxation, 2 runs (spin-polarised, 6 steps): 12 s (5 atoms, 576 k-points) and 21 s (10 atoms, 240 k-points) on 16 vCPUs (AMD EPYC).", "r²SCAN single point, 2 runs (spin-polarised, light settings): 56 s (10 atoms, 288 k-points) and 1.7 min (5 atoms, 576 k-points) on 4 vCPUs (AMD EPYC).", "r²SCAN single point (10 atoms, 288 k-points, spin-polarised, light settings): 22 s on 16 vCPUs (AMD EPYC).", "r²SCAN single point with band energies (10 atoms, 576 k-points, bands at 250 k-points, spin-polarised): 27 s on 16 vCPUs (AMD EPYC).", "Together these used 64 vCPU-minutes."]}}